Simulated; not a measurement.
{"formula": "YZr2F11", "space_group": "Ibam", "property": "orbital make-up of the electronic states", "method": {"name": "r²SCAN, with Löwdin's projections of the states", "program": "our DFT code", "known_error": "In our tests on 61 crystals, our DFT code and VASP agreed within 0.05 eV on a centre and 1 point on a share nine times in ten, but another choice of orbitals often changes a share by 10 to 60% of itself, and typically moves a centre by 0.1 eV, or by 0.3 for an early metal's d and 0.7 for a metal's p."}, "notes": ["Our DFT code projects the states on free atoms' orbitals, made orthogonal by Löwdin's method, and our own script averages over energy, so counts and shares are approximate.", "A shell's centre is the mean energy of the middle 80% of its filled states, over all its element's atoms, and its marks are the means around their 10% and 90% points. Its count includes its share of the bonds, so a formally empty shell has one too.", "What a shell has below the lowest energy that is counted, as in the 2s bands of N, O and F, is left out, so its count can be short.", "Energies are from the valence-band top, and states are counted down to −12 eV. A shell may have gaps between its marks, so its centre is a mean and needn't be a level. Weight in a distant band can pull a mark far out, and the centre too.", "The shares of the highest filled and the lowest empty state are means over any states that are degenerate with them. Those within 0.3 eV can differ, since a flatter band nearby can outweigh that state.", "The rest of the states lies in shells that aren't named, such as most elements' outer s, or in no orbital, as between the atoms. Most metals' empty p shells aren't projected on, so their neighbours' counts and shares take in part of that weight.", "The d shell of Y is wide enough to take in part of the neighbours' states, so its weight in the filled states can be too high.", "The remaining notes are on the crystal's structure and ground state.", "The gap of a halide in r²SCAN is typically 25 to 35% too narrow, by our tests."], "values": {"filled_shells": {"Y 4d": {"electrons_per_atom": 0.9, "centre_eV": -2.39, "lower_mark_eV": -3.3, "upper_mark_eV": -1.3}, "Zr 4d": {"electrons_per_atom": 1.4, "centre_eV": -2.93, "lower_mark_eV": -3.8, "upper_mark_eV": -1.5}, "F 2p": {"electrons_per_atom": 5.6, "centre_eV": -1.58, "lower_mark_eV": -3.2, "upper_mark_eV": -0.3}}, "shares_within_0.3_eV_of_the_valence_band_top_percent": {"F 2p": 99}, "shares_within_0.3_eV_of_the_conduction_band_bottom_percent": {"Zr 4d": 83, "F 2p": 9, "Y 4d": 3, "the rest": 4}, "shares_of_the_highest_filled_state_percent": {"F 2p": 99}, "shares_of_the_lowest_empty_state_percent": {"Zr 4d": 87, "F 2p": 9, "the rest": 4}}, "structure": {"cell": {"a": 7.747, "b": 9.923, "c": 10.594}, "sites": [["Y", "4a", 0, 0, 0.25], ["Zr", "8j", 0.1369, 0.3184, 0], ["F", "4d", 0.5, 0, 0], ["F", "8j", 0.1286, 0.7174, 0], ["F", "16k", 0.101, 0.1804, 0.14], ["F", "16k", 0.2286, 0.0752, 0.3671]], "relaxed_in": "r²SCAN", "starting_structure": "a calculated one from the Alexandria database"}, "ground_state": {"method": "r²SCAN", "program": "our DFT code", "energy_above_hull_meV_per_atom": 9, "magnetic_order": "none"}, "run_times": {"this_property": ["Our DFT code, r²SCAN single point with density of states (28 atoms, 4×4×4 k-mesh, 9×9×9 k-mesh for the density of states): 57 s on 16 vCPUs (AMD EPYC)."]}}